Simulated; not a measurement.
{"formula": "SrHPO3·H2O", "space_group": "P2_1/c", "property": "orbital make-up of the electronic states", "method": {"name": "r²SCAN+rVV10, with Löwdin's projections of the states", "program": "our DFT code", "known_error": "In our tests on 61 crystals, our DFT code and VASP agreed within 0.05 eV on a centre and 1 point on a share nine times in ten, but another choice of orbitals often changes a share by 10 to 60% of itself, and typically moves a centre by 0.1 eV, or by 0.3 for an early metal's d and 0.7 for a metal's p."}, "notes": ["Our DFT code projects the states on free atoms' orbitals, made orthogonal by Löwdin's method, and our own script averages over energy, so counts and shares are approximate.", "A shell's centre is the mean energy of the middle 80% of its filled states, over all its element's atoms, and its marks are the means around their 10% and 90% points. Its count includes its share of the bonds, so a formally empty shell has one too.", "What a shell has below the lowest energy that is counted, as in the 2s bands of N, O and F, is left out, so its count can be short.", "Energies are from the valence-band top, and states are counted down to −12 eV. A shell may have gaps between its marks, so its centre is a mean and needn't be a level. Weight in a distant band can pull a mark far out, and the centre too.", "The shares of the highest filled and the lowest empty state are means over any states that are degenerate with them. Those within 0.3 eV can differ, since a flatter band nearby can outweigh that state.", "The empty d shell of Sr is projected on for the shares, and not for the counts.", "The d shell of Sr is wide enough to take in part of the neighbours' states, so its weight in the filled states can be too high.", "The remaining notes are on the crystal's structure and ground state.", "The gap in r²SCAN+rVV10 is typically 20 to 30% too narrow, by our tests."], "caution": "Some of these results are doubtful; see the notes after them.", "values": {"filled_shells": {"H 1s": {"electrons_per_atom": 0.6, "centre_eV": -4.86, "lower_mark_eV": -7.7, "upper_mark_eV": -0.8}, "P 3p": {"electrons_per_atom": 1.4, "centre_eV": -4.79, "lower_mark_eV": -7.3, "upper_mark_eV": -3.0}, "O 2p": {"electrons_per_atom": 5.1, "centre_eV": -2.37, "lower_mark_eV": -5.9, "upper_mark_eV": -0.5}}, "shares_within_0.3_eV_of_the_valence_band_top_percent": {"O 2p": 96, "Sr 4d": 2, "H 1s": 1, "the rest": 1}, "shares_within_0.3_eV_of_the_conduction_band_bottom_percent": {"Sr 4d": 18, "H 1s": 15, "P 3p": 11, "O 2p": 6, "the rest": 50}, "shares_of_the_highest_filled_state_percent": {"O 2p": 97, "H 1s": 1, "the rest": 1}, "shares_of_the_lowest_empty_state_percent": {"Sr 4d": 19, "H 1s": 13, "P 3p": 11, "O 2p": 5, "the rest": 52}}, "structure": {"cell": {"a": 7.387, "b": 7.031, "c": 8.178, "beta": 107.97}, "sites": [["Sr", "4e", 0.1284, 0.1464, 0.3414], ["H", "4e", 0.3052, 0.0476, 0.7242], ["H", "4e", 0.4001, 0.7453, 0.5005], ["H", "4e", 0.4942, 0.1233, 0.7022], ["P", "4e", 0.2302, 0.6599, 0.5069], ["O", "4e", 0.0725, 0.6891, 0.9564], ["O", "4e", 0.1818, -0.0017, 0.8716], ["O", "4e", 0.269, 0.5905, 0.6904], ["O", "4e", 0.3546, 0.1319, 0.6522]], "relaxed_in": "r²SCAN+rVV10", "starting_structure": "a measured one from the Crystallography Open Database"}, "ground_state": {"method": "r²SCAN+rVV10", "program": "our DFT code", "energy_above_hull_meV_per_atom": 28, "magnetic_order": "none"}, "notes_on_the_results": {"notes": ["The rest of the states lies in shells that aren't named, such as most elements' outer s, or in no orbital, as between the atoms. At the conduction-band bottom it is so large that the named shells are a poor description. Most metals' empty p shells aren't projected on, so their neighbours' counts and shares take in part of that weight."]}, "run_times": {"this_property": ["Our DFT code, r²SCAN+rVV10 single point with density of states, 2 runs (36 atoms, 4×4×4 k-mesh, 448-point k-mesh for the density of states): 57 to 68 s each on 16 vCPUs (AMD EPYC).", "Of these, the runs added for the analysis of the shells (methods run: r²SCAN+rVV10) used 15 vCPU-minutes.", "Of these, the runs added for the analysis of the band edges (methods run: r²SCAN+rVV10) used 18 vCPU-minutes.", "A calculation may also rest on runs that weren't added for it."]}}